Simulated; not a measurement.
{"formula": "Ca3CrN4", "space_group": "Pnma", "property": "refractive index and optical absorption", "method": {"name": "r²SCAN by independent particles, moved to HSE06's gap, without excitons, local fields, phonons or spin–orbit coupling", "program": "dft", "known_error": "In our tests on 54 crystals with direct gaps over 1.2 eV, it missed the refractive index measured below the gap by 3% on average, while Abbe numbers were about a quarter too high, and absorption near the edge was often only half the measured."}, "notes": ["The onsets share the error of HSE06's gap. In our tests on eight compounds of Cr, Fe, Co or Ni without moments, HSE06's gap was always wider than the measured one, by 0.5 to 2.3 eV, about as much as it lay above plain r²SCAN's.", "The remaining notes are on the crystal's structure and ground state.", "The gap in r²SCAN is typically 20 to 30% too narrow, by our tests."], "values": {"refractive_index_at_long_wavelengths": 2.54, "electronic_permittivity": 6.45, "refractive_index_at_589_nm": 2.75, "refractive_index_at_589_nm_by_polarisation": {"along a": 2.75, "along b": 2.81, "along c": 2.68}, "birefringence_at_long_wavelengths": 0.094, "birefringence_at_589_nm": 0.135, "abbe_number": null, "onset_of_direct_absorption_at_1_per_μm_eV": 2.9, "onset_above_band_gap_eV": 0.35, "onset_of_direct_absorption_at_10_per_μm_eV": 3.1, "direct_absorption_at_589_nm_per_μm": 0, "efficiency_of_an_ideal_solar_cell_0.5_μm_thick_by_direct_absorption_percent": 5.8}, "structure": {"cell": {"a": 7.024, "b": 8.342, "c": 7.388}, "sites": [["Ca", "4c", 0.1451, 0.25, 0.0559], ["Ca", "8d", 0.0583, 0.5442, 0.28], ["Cr", "4c", 0.2127, 0.25, 0.5089], ["N", "4c", 0.1925, 0.25, 0.7454], ["N", "4c", 0.4879, 0.25, 0.0826], ["N", "8d", 0.1686, 0.5773, 0.9488]], "relaxed_in": "r²SCAN", "starting_structure": "a calculated one from the Alexandria database"}, "ground_state": {"method": "r²SCAN", "program": "dft", "energy_above_hull_meV_per_atom": 61, "magnetic_order": "none"}, "notes_on_the_results": {"notes": ["Every transition is moved up by 0.79 eV, which makes the least direct gap 2.55 eV, as in HSE06. That is also its band gap.", "The transition across r²SCAN's least direct gap, at Γ, is forbidden or nearly so: its Kane energy 2|p|²/m is under 0.01 eV. The first transition at that point whose mean Kane energy is 1 eV or more lies 1.35 eV higher.", "Direct absorption that is under 1 per μm, but can still matter in a thick piece, begins at the least direct gap of 2.55 eV.", "Some polarisation reaches 1 per μm at 2.86 eV, and at 2.99 eV all of them do, a spread of 0.13 eV. By axis, it is first reached at 2.97 eV along a, 2.86 eV along b and 2.99 eV along c.", "Up to 10 eV, the mean ε₂, smoothed, has peaks of 8.5 at 3.8 eV, 7.4 at 5.0 eV and 8.4 at 6.2 eV.", "The mean index rises by 0.2146 from 656 to 486 nm, for an Abbe number of 8.1, which doesn't count, since the crystal absorbs at or near those wavelengths.", "Sunlight (AM1.5G) offers 5.6 mA/cm² above the band gap of 2.55 eV, of which a film 500 nm thick on a mirror, with no reflection at its front, absorbs 2.8. With only the radiative loss of a perfect absorber with that gap, a film's efficiency would be 5.8%.", "The remaining notes are on the crystal's structure and ground state.", "The crystal lies 61 meV per atom above another structure of this formula, one built by analogy with a form of Sr₃CrN₄, in space group Pbca."]}, "run_times": {"this_property": ["HSE06 single point with band energies (32 atoms, 36 k-points, bands at 6 k-points): 64 s on 16 vCPUs (AMD EPYC).", "r²SCAN single point with independent-particle optics, 2 runs (32 atoms, 48 k-points): 42 s (1 k-point for the optics, 125 empty bands) and 14 min (174 empty bands) on 4 vCPUs (AMD EPYC).", "Together these used 75 vCPU-minutes."]}}